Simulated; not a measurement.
{"material": "KTa₀.₅Sb₀.₅O₃/PbTiO₃ on KTa₀.₅Sb₀.₅O₃(001)", "family": "junctions of perovskite oxides", "design": {"substrate": "KTa0.5Sb0.5O3", "face": "001", "first": "KTa0.5Sb0.5O3", "second": "PbTiO3"}, "junction": "KTa₀.₅Sb₀.₅O₃/PbTiO₃ on KTa₀.₅Sb₀.₅O₃(001)", "structure": "perovskite", "substrate": "KTa₀.₅Sb₀.₅O₃", "face": "(001)", "method": {"program": "dft", "version": "0.2.0 for most permittivities and relaxations of superlattices", "settings": "PAW at 520 eV. Each layer is relaxed in r²SCAN as a strained bulk crystal. Its band edges are those of a dielectric-dependent hybrid, which is PBE0 with its share of exact exchange set once to the inverse of the layer's electronic permittivity in r²SCAN. r²SCAN adds the shifts from a finer k-mesh and from spin–orbit coupling. The potentials at the atoms of an r²SCAN superlattice line up the two layers, whose middles are held while the interfaces relax, and the barriers are the mean of its two interfaces'."}, "check_against_measurements": {"summary": "The barrier for holes was compared with five measured junctions (Schafranek et al., 2011; Treske et al., 2015; Baniecki et al., 2017; Kim et al., 2019; Hoffmann et al., 2026), which are too few for a verdict. Two of the five are photoemission values that their authors think 0.3 and 0.4 eV too small, and two more junctions were left out since laboratories disagree. Its mean error was 0.58 eV in a value, more than the measured values' mean size of 0.34 eV, and 0.43 eV in a change between two junctions, which beats predicting no change (0.73 eV) only through one of the five. Two barriers calculated as 1.1 eV were measured as 0.16 and 0.30 eV, and one calculated as −0.54 eV as 0.15 eV. HSE06, which hadn't been chosen beforehand, did better on the same five, with 0.37 eV in a value and 0.16 eV in a change. The barrier for electrons did worse than predicting no change, with a mean error of 1.2 eV on six junctions, whose values were derived from valence offsets and gaps, or from tunnelling fits that their authors call underestimates (Kim et al., 2017 and 2019; Cho et al., 2021). Alloys and the gaps are unchecked.", "properties": {"barrier for holes": {"bar": "missed, with too few cases, an error in a change of 0.43 eV, against a bar of 0.35 and 0.73 for predicting no change, and an error in a value of 0.58 eV, against a bar of 0.17", "least_change_taken_as_resolved": "0.75 eV"}}, "failed": {"barrier for electrons": "an error in a change of 0.83 eV, against a bar of 0.13 and 0.27 for predicting no change"}}, "warnings": "An alloy is one small ordered cell, the interfaces are undoped, and the atoms don't vibrate. Whether a layer could be grown, or would relax its strain, separate or take another structure, is untested. Each bulk layer keeps a centre of inversion, so a ferroelectric is calculated unpolarised. The superlattice's free planes can polarise. In five junctions with a titanate, barring their moves in the plane changed the r²SCAN line-up by up to 0.05 eV. Relaxed in the DFT code's r²SCAN, eleven alloys' lattice constants lay from 0.1% below to 0.8% above the interpolated ones, so an alloy's strains can be out by that much. Two B cations in equal amounts are in rock-salt order, whose gap may be far from a random alloy's. The layers share an AO plane at one interface and a BO₂ plane at the other, and the barriers are the mean of the two. Those planes leave no charge even where the cations' valences differ, so any electron gas is left out.", "definitions": "The barrier for electrons is the second layer's conduction edge less the first's, and that for holes is the first's valence edge less the second's. Of the four methods, the last is the result, and the only one that the check against measurements speaks of. The substrate only sets the lattice in the plane. Strain is positive under tension, against a lattice that in an alloy is interpolated linearly between calculated ones.", "barriers_from_the_first_layer_into_the_second_eV": {"r²SCAN": {"electrons": -0.812, "holes": -0.735}, "HSE06": {"electrons": -0.682, "holes": -1.128}, "dielectric-dependent hybrid": {"electrons": -1.053, "holes": -1.592}, "that hybrid with spin–orbit coupling": {"electrons": -1.079, "holes": -1.584}}, "calculated_alignment": "straddling (type I)", "layers": [{"material": "KTa₀.₅Sb₀.₅O₃", "is_an_ordered_model_of_an_alloy": true, "strains_along_the_cell_vectors_in_the_plane_percent": [0.0, 0.0], "principal_strains_in_the_plane_percent": [0.0, 0.0], "strain_along_the_growth_percent": -0.12, "mean_bonds_A": {"Ta–O": 1.987, "Sb–O": 1.988}, "mean_B_O_B_angles_degrees": {"in the plane": 180.0, "across the plane": 180.0}, "electronic_permittivity_r2scan": 4.19, "share_of_exact_exchange": 0.239, "orbitals_of_the_edges_r2scan": {"valence": {"O 2p": 1.0}, "conduction": {"O 2s": 0.203, "O 2p": 0.144, "Ta 6s": 0.008, "Ta 5d": 0.267, "Sb 5s": 0.375}}, "gap_eV": {"r²SCAN": 3.333, "HSE06": 4.412, "dielectric-dependent hybrid": 5.061, "that hybrid with spin–orbit coupling": 5.05}, "structure_before_relaxing_A": {"symbols": ["O", "O", "O", "O", "O", "O", "O", "O", "O", "O", "O", "O", "Ta", "Sb", "Sb", "Ta", "K", "K", "K", "K"], "cell": [[5.625, 0.0, 0.0], [0.0, 5.625, 0.0], [0.0, 0.0, 7.954]], "positions": [[1.265625, 1.546875, -0.198874], [4.078125, 1.265625, 0.198874], [1.546875, 4.359375, -0.198874], [4.359375, 4.078125, 0.198874], [0.281216, 0.0, 1.9885], [2.531284, 2.8125, 1.9885], [1.265625, 1.546875, 4.175874], [4.078125, 1.265625, 3.778126], [1.546875, 4.359375, 4.175874], [4.359375, 4.078125, 3.778126], [-0.281216, 0.0, 5.9655], [3.093716, 2.8125, 5.9655], [0.0, 0.0, 0.0], [2.8125, 2.8125, 0.0], [0.0, 0.0, 3.977], [2.8125, 2.8125, 3.977], [2.8125, 0.0, 1.9885], [0.0, 2.8125, 1.9885], [2.8125, 0.0, 5.9655], [0.0, 2.8125, 5.9655]]}, "structure_after_relaxing_A": {"symbols": ["O", "O", "O", "O", "O", "O", "O", "O", "O", "O", "O", "O", "Ta", "Sb", "Sb", "Ta", "K", "K", "K", "K"], "cell": [[5.625, 0.0, 0.0], [0.0, 5.625, 0.0], [-0.0003, 0.0, 7.944344]], "positions": [[1.405526, 1.405809, 7.944181], [4.219233, 1.405942, 0.000188], [1.405467, 4.219058, 7.944156], [4.219174, 4.219191, 0.000163], [5.2e-05, -0.000114, 1.985695], [2.812298, 2.812386, 1.986477], [1.406583, 1.406558, 3.97236], [4.218176, 1.406691, 3.972009], [1.406524, 4.218309, 3.972334], [4.218117, 4.218442, 3.971984], [5.624648, 0.000114, 5.958649], [2.812402, 2.812614, 5.957867], [0.0, -0.0, -0.0], [2.8125, 2.8125, 0.0], [-0.00015, -0.0, 3.972172], [2.81235, 2.8125, 3.972172], [2.812256, 0.000111, 1.985956], [9.4e-05, 2.812611, 1.986216], [2.812444, -0.000111, 5.958388], [-0.000394, 2.812389, 5.958128]]}}, {"material": "PbTiO₃", "is_an_ordered_model_of_an_alloy": false, "strains_along_the_cell_vectors_in_the_plane_percent": [1.1, 1.1], "principal_strains_in_the_plane_percent": [1.1, 1.1], "strain_along_the_growth_percent": -0.96, "mean_bonds_A": {"Ti–O": 1.979}, "mean_B_O_B_angles_degrees": {"in the plane": 173.9, "across the plane": 171.6}, "electronic_permittivity_r2scan": 7.61, "share_of_exact_exchange": 0.131, "orbitals_of_the_edges_r2scan": {"valence": {"O 2p": 0.738, "Pb 6s": 0.26}, "conduction": {"Ti 3d": 0.998}}, "gap_eV": {"r²SCAN": 1.786, "HSE06": 2.602, "dielectric-dependent hybrid": 2.416, "that hybrid with spin–orbit coupling": 2.387}, "structure_before_relaxing_A": {"symbols": ["O", "O", "O", "O", "O", "O", "O", "O", "O", "O", "O", "O", "Ti", "Ti", "Ti", "Ti", "Pb", "Pb", "Pb", "Pb"], "cell": [[5.625, 0.0, 0.0], [0.0, 5.625, 0.0], [0.0, 0.0, 7.817687]], "positions": [[1.265625, 1.546875, -0.195434], [4.078125, 1.265625, 0.195434], [1.546875, 4.359375, -0.195434], [4.359375, 4.078125, 0.195434], [0.281261, 0.0, 1.954422], [2.531239, 2.8125, 1.954422], [1.265625, 1.546875, 4.104278], [4.078125, 1.265625, 3.713409], [1.546875, 4.359375, 4.104278], [4.359375, 4.078125, 3.713409], [-0.281261, 0.0, 5.863266], [3.093761, 2.8125, 5.863266], [0.0, 0.0, 0.0], [2.8125, 2.8125, 0.0], [0.0, 0.0, 3.908844], [2.8125, 2.8125, 3.908844], [2.8125, 0.0, 1.954422], [0.0, 2.8125, 1.954422], [2.8125, 0.0, 5.863266], [0.0, 2.8125, 5.863266]]}, "structure_after_relaxing_A": {"symbols": ["O", "O", "O", "O", "O", "O", "O", "O", "O", "O", "O", "O", "Ti", "Ti", "Ti", "Ti", "Pb", "Pb", "Pb", "Pb"], "cell": [[5.625, 0.0, 0.0], [0.0, 5.625, 0.0], [0.0, 0.0, 7.793591]], "positions": [[1.404729, 1.407689, 7.686898], [4.217229, 1.404811, 0.106694], [1.407771, 4.220189, 7.686898], [4.220271, 4.217311, 0.106694], [0.14257, 1.9e-05, 1.948398], [2.66993, 2.812519, 1.948398], [1.404729, 1.407689, 4.003489], [4.217229, 1.404811, 3.790102], [1.407771, 4.220189, 4.003489], [4.220271, 4.217311, 3.790102], [5.48243, -1.9e-05, 5.845194], [2.95507, 2.812481, 5.845194], [0.0, -0.0, 0.0], [2.8125, 2.8125, 0.0], [0.0, -0.0, 3.896796], [2.8125, 2.8125, 3.896796], [2.826466, 0.000202, 1.948398], [-0.013966, 2.812702, 1.948398], [2.798534, -0.000202, 5.845194], [0.013966, 2.812298, 5.845194]]}}], "superlattice": {"thicknesses_A": {"KTa₀.₅Sb₀.₅O₃": 21.8, "PbTiO₃": 25.3}, "atoms_held": [1, 3, 6, 8, 11, 14, 17, 20, 23, 26, 29, 31, 34, 36, 39, 42, 45, 48, 51, 53, 56, 59, 63, 66, 70, 73, 76, 79, 82, 85, 89, 92, 95, 98, 102, 105, 108, 111, 115, 118], "structure_before_relaxing_A": {"symbols": ["O", "O", "O", "O", "O", "O", "O", "O", "O", "O", "O", "O", "O", "O", "O", "O", "O", "O", "O", "O", "O", "O", "O", "O", "O", "O", "O", "O", "O", "O", "O", "O", "O", "Ta", "Ta", "Ta", "Sb", "Sb", "Sb", "Sb", "Sb", "Ta", "Ta", "Ta", "K", "K", "K", "K", "K", "K", "K", "K", "K", "K", "K", "O", "O", "O", "O", "O", "O", "O", "O", "O", "O", "O", "O", "O", "O", "O", "O", "O", "O", "O", "O", "O", "O", "O", "O", "O", "O", "O", "O", "O", "O", "O", "O", "O", "O", "O", "O", "O", "O", "O", "Ti", "Ti", "Ti", "Ti", "Ti", "Ti", "Ti", "Ti", "Ti", "Ti", "Ti", "Ti", "Ti", "Pb", "Pb", "Pb", "Pb", "Pb", "Pb", "Pb", "Pb", "Pb", "Pb", "Pb", "Pb", "Pb"], "cell": [[5.625, 0.0, 0.0], [0.0, 5.625, 0.0], [-0.000825, 0.0, 47.176117]], "positions": [[1.405001, 1.405809, 47.175954], [1.405526, 1.405809, 7.944181], [1.405226, 1.405809, 15.888525], [4.218933, 1.405942, 7.944532], [4.218633, 1.405942, 15.888876], [1.404942, 4.219058, 47.175929], [1.405467, 4.219058, 7.944156], [1.405167, 4.219058, 15.8885], [4.218874, 4.219191, 7.944507], [4.218574, 4.219191, 15.888851], [5.2e-05, 5.624886, 1.985695], [5.624752, 5.624886, 9.930039], [5.624452, 5.624886, 17.874383], [2.812298, 2.812386, 1.986477], [2.811998, 2.812386, 9.930821], [2.811698, 2.812386, 17.875165], [1.406583, 1.406558, 3.97236], [1.406283, 1.406558, 11.916704], [1.405983, 1.406558, 19.861048], [4.218176, 1.406691, 3.972009], [4.217876, 1.406691, 11.916353], [4.217576, 1.406691, 19.860697], [1.406524, 4.218309, 3.972334], [1.406224, 4.218309, 11.916678], [1.405924, 4.218309, 19.861022], [4.218117, 4.218442, 3.971984], [4.217817, 4.218442, 11.916328], [4.217517, 4.218442, 19.860672], [5.624648, 0.000114, 5.958649], [5.624348, 0.000114, 13.902993], [2.812402, 2.812614, 5.957867], [2.812102, 2.812614, 13.902211], [2.811802, 2.812614, 21.846555], [-0.0, -0.0, 0.0], [5.6247, -0.0, 7.944344], [5.6244, -0.0, 15.888688], [2.8122, 2.8125, 7.944344], [2.8119, 2.8125, 15.888688], [5.62485, -0.0, 3.972172], [5.62455, -0.0, 11.916516], [5.62425, -0.0, 19.86086], [2.81235, 2.8125, 3.972172], [2.81205, 2.8125, 11.916516], [2.81175, 2.8125, 19.86086], [2.812256, 0.000111, 1.985956], [2.811956, 0.000111, 9.9303], [2.811656, 0.000111, 17.874644], [9.4e-05, 2.812611, 1.986216], [5.624794, 2.812611, 9.93056], [5.624494, 2.812611, 17.874904], [2.812444, 5.624889, 5.958388], [2.812144, 5.624889, 13.902732], [5.624606, 2.812389, 5.958128], [5.624306, 2.812389, 13.902472], [5.624006, 2.812389, 21.846816], [1.403904, 1.407689, 23.68865], [1.403904, 1.407689, 31.482241], [1.403904, 1.407689, 39.275832], [4.216404, 1.404811, 23.902037], [4.216404, 1.404811, 31.695628], [4.216404, 1.404811, 39.489219], [4.217229, 1.404811, 0.106694], [1.406946, 4.220189, 23.68865], [1.406946, 4.220189, 31.482241], [1.406946, 4.220189, 39.275832], [4.219446, 4.217311, 23.902037], [4.219446, 4.217311, 31.695628], [4.219446, 4.217311, 39.489219], [4.220271, 4.217311, 0.106694], [0.141745, 1.9e-05, 25.743741], [0.141745, 1.9e-05, 33.537332], [0.141745, 1.9e-05, 41.330923], [2.669105, 2.812519, 25.743741], [2.669105, 2.812519, 33.537332], [2.669105, 2.812519, 41.330923], [1.403904, 1.407689, 27.798832], [1.403904, 1.407689, 35.592423], [1.403904, 1.407689, 43.386014], [4.216404, 1.404811, 27.585445], [4.216404, 1.404811, 35.379036], [4.216404, 1.404811, 43.172627], [1.406946, 4.220189, 27.798832], [1.406946, 4.220189, 35.592423], [1.406946, 4.220189, 43.386014], [4.219446, 4.217311, 27.585445], [4.219446, 4.217311, 35.379036], [4.219446, 4.217311, 43.172627], [5.481605, 5.624981, 21.846946], [5.481605, 5.624981, 29.640537], [5.481605, 5.624981, 37.434128], [5.481605, 5.624981, 45.227719], [2.954245, 2.812481, 29.640537], [2.954245, 2.812481, 37.434128], [2.954245, 2.812481, 45.227719], [5.624175, -0.0, 23.795343], [5.624175, -0.0, 31.588934], [5.624175, -0.0, 39.382525], [2.811675, 2.8125, 23.795343], [2.811675, 2.8125, 31.588934], [2.811675, 2.8125, 39.382525], [2.8125, 2.8125, -0.0], [5.624175, -0.0, 27.692139], [5.624175, -0.0, 35.48573], [5.624175, -0.0, 43.279321], [2.811675, 2.8125, 27.692139], [2.811675, 2.8125, 35.48573], [2.811675, 2.8125, 43.279321], [2.825641, 0.000202, 25.743741], [2.825641, 0.000202, 33.537332], [2.825641, 0.000202, 41.330923], [5.610209, 2.812702, 25.743741], [5.610209, 2.812702, 33.537332], [5.610209, 2.812702, 41.330923], [2.797709, 5.624798, 21.846946], [2.797709, 5.624798, 29.640537], [2.797709, 5.624798, 37.434128], [2.797709, 5.624798, 45.227719], [0.013141, 2.812298, 29.640537], [0.013141, 2.812298, 37.434128], [0.013141, 2.812298, 45.227719]]}, "structure_after_relaxing_A": {"symbols": ["O", "O", "O", "O", "O", "O", "O", "O", "O", "O", "O", "O", "O", "O", "O", "O", "O", "O", "O", "O", "O", "O", "O", "O", "O", "O", "O", "O", "O", "O", "O", "O", "O", "Ta", "Ta", "Ta", "Sb", "Sb", "Sb", "Sb", "Sb", "Ta", "Ta", "Ta", "K", "K", "K", "K", "K", "K", "K", "K", "K", "K", "K", "O", "O", "O", "O", "O", "O", "O", "O", "O", "O", "O", "O", "O", "O", "O", "O", "O", "O", "O", "O", "O", "O", "O", "O", "O", "O", "O", "O", "O", "O", "O", "O", "O", "O", "O", "O", "O", "O", "O", "Ti", "Ti", "Ti", "Ti", "Ti", "Ti", "Ti", "Ti", "Ti", "Ti", "Ti", "Ti", "Ti", "Pb", "Pb", "Pb", "Pb", "Pb", "Pb", "Pb", "Pb", "Pb", "Pb", "Pb", "Pb", "Pb"], "cell": [[5.625, 0.0, 0.0], [0.0, 5.625, 0.0], [-0.000825, 0.0, 47.176117]], "positions": [[1.408973, 1.360545, 47.153404], [1.405526, 1.405809, 7.944181], [1.404063, 1.402898, 15.880319], [4.218933, 1.405942, 7.944532], [4.220026, 1.402994, 15.883887], [1.389491, 4.161639, 47.146731], [1.405467, 4.219058, 7.944156], [1.404333, 4.217636, 15.879626], [4.218874, 4.219191, 7.944507], [4.219492, 4.217793, 15.883573], [0.00424, 5.611473, 2.015171], [5.624752, 5.624886, 9.930039], [0.004861, 5.61733, 17.869093], [2.806003, 2.81366, 1.997469], [2.811998, 2.812386, 9.930821], [2.805865, 2.808901, 17.85575], [1.405047, 1.406196, 3.978846], [1.406283, 1.406558, 11.916704], [1.415508, 1.390153, 19.859107], [4.220263, 1.40697, 3.97421], [4.217876, 1.406691, 11.916353], [4.208338, 1.390703, 19.841082], [1.406299, 4.220159, 3.983226], [1.406224, 4.218309, 11.916678], [1.408393, 4.212378, 19.85588], [4.218404, 4.220711, 3.980329], [4.217817, 4.218442, 11.916328], [4.216143, 4.211774, 19.839358], [5.623496, 0.000898, 5.966586], [5.624348, 0.000114, 13.902993], [2.813346, 2.811345, 5.967966], [2.812102, 2.812614, 13.902211], [2.829247, 2.735221, 21.811194], [0.008395, 0.078505, 0.060968], [5.6247, 0.0, 7.944344], [0.000324, 5.622119, 15.880101], [2.8122, 2.8125, 7.944344], [2.8119, 2.810271, 15.881168], [0.000111, 0.000703, 3.995344], [5.62455, 0.0, 11.916516], [0.000683, -0.000228, 19.846497], [2.812294, 2.815763, 3.97225], [2.81205, 2.8125, 11.916516], [2.815123, 2.831866, 19.848072], [2.813434, 0.025112, 1.992887], [2.811956, 0.000111, 9.9303], [2.812594, 0.003309, 17.857572], [0.005384, 2.826271, 1.990874], [5.624794, 2.812611, 9.93056], [0.000323, 2.805903, 17.860141], [2.812305, 0.001138, 5.965153], [2.812144, 5.624889, 13.902732], [-0.000233, 2.812349, 5.965073], [5.624306, 2.812389, 13.902472], [4.7e-05, 2.845176, 21.879804], [1.426202, 1.318508, 23.768455], [1.403904, 1.407689, 31.482241], [1.404377, 1.326538, 39.291082], [4.19065, 1.305529, 23.811516], [4.216404, 1.404811, 31.695628], [4.206116, 1.343391, 39.4527], [4.199535, 1.359634, 47.16589], [1.424484, 4.178337, 23.783874], [1.406946, 4.220189, 31.482241], [1.383013, 4.134675, 39.304501], [4.209993, 4.163912, 23.8366], [4.219446, 4.217311, 31.695628], [4.212141, 4.164124, 39.444713], [4.212103, 4.168344, 0.008918], [0.05293, 5.527599, 25.734754], [0.141745, 1.9e-05, 33.537332], [0.057523, 5.51945, 41.330863], [2.754471, 2.700783, 25.74201], [2.669105, 2.812519, 33.537332], [2.711943, 2.695158, 41.330782], [1.410617, 1.330461, 27.761444], [1.403904, 1.407689, 35.592423], [1.398446, 1.323005, 43.317632], [4.201996, 1.331649, 27.645512], [4.216404, 1.404811, 35.379036], [4.191338, 1.315802, 43.248454], [1.396824, 4.140959, 27.752351], [1.406946, 4.220189, 35.592423], [1.368829, 4.12968, 43.310661], [4.239646, 4.139108, 27.631956], [4.219446, 4.217311, 35.379036], [4.223006, 4.142223, 43.24505], [5.597619, 5.614888, 21.809825], [5.510637, 5.54386, 29.640361], [5.481605, 5.624981, 37.434128], [5.579952, 5.518764, 45.235786], [2.921176, 2.735308, 29.640487], [2.954245, 2.812481, 37.434128], [2.810915, 2.709519, 45.22621], [0.008474, 0.127341, 23.784835], [5.624175, 0.0, 31.588934], [-0.006834, 0.12269, 39.365159], [2.808677, 2.981503, 23.799787], [2.811675, 2.8125, 31.588934], [2.838028, 2.938794, 39.383067], [2.836026, 2.93411, 0.090324], [5.614914, 0.152159, 27.694719], [5.624175, 0.0, 35.48573], [0.01301, 0.136537, 43.253571], [2.826417, 2.963395, 27.693747], [2.811675, 2.8125, 35.48573], [2.831636, 2.965911, 43.309061], [2.80817, 0.264564, 25.744809], [2.825641, 0.000202, 33.537332], [2.840911, 0.264305, 41.329448], [5.62999, 3.084017, 25.725984], [5.610209, 2.812702, 33.537332], [0.071827, 3.06055, 41.326251], [2.823828, 0.179866, 22.010486], [2.801943, 0.193916, 29.648666], [2.797709, 5.624798, 37.434128], [2.846667, 0.267119, 45.224256], [0.017318, 3.004957, 29.6413], [0.013141, 2.812298, 37.434128], [0.071855, 3.01868, 45.21407]]}}, "run_times": ["r²SCAN relaxation of a strained layer in the DFT code, 4 runs (20 atoms): 22 to 37 s each on 16 vCPUs (AMD EPYC, Intel Xeon).", "r²SCAN bands and permittivity of a strained layer in the DFT code, 2 runs (20 atoms): 160 to 165 s each on 16 vCPUs (Intel Xeon).", "r²SCAN, HSE06, dielectric-dependent hybrid and spin–orbit levels of a strained layer in the DFT code, 2 runs (20 atoms): 111 to 121 s each on 16 vCPUs (AMD EPYC).", "r²SCAN relaxation of the superlattice (120 atoms): 718 s on 16 vCPUs (Intel Xeon).", "r²SCAN relaxation of the superlattice (120 atoms): 353 s on 16 vCPUs (Intel Xeon)."]}